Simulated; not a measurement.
{"formula": "TbVO3", "space_group": "P2_1/c", "property": "band gap", "method": {"name": "HSE06, without phonons or spin–orbit coupling", "program": "our DFT code", "known_error": "In our tests on seven magnetic oxides of Ti or V, HSE06's gap was 0.9 to 2.2 eV wider than the measured one."}, "notes": ["Real 4f levels can lie within the gap, and absorb light below it.", "Excitations within a partly filled d shell can absorb light far below this gap.", "Coordinates of k are in the reciprocal axes of the conventional cell.", "The remaining notes are on the crystal's structure and ground state.", "Tb is calculated as trivalent, with its 4f electrons held in the core, so their moment and levels are left out. Its PAW file is pslibrary's, regenerated with an added f projector that was set by agreement with VASP.", "r²SCAN+U can choose the wrong magnetic order, or give one to a crystal that really has none.", "With a U, an order of the d orbitals can distort a crystal far more than it really does."], "structure": {"cell": {"a": 7.536, "b": 5.295, "c": 5.662, "beta": 90.1}, "sites": [["Tb", "4e", 0.25, 0.0213, 0.4297], ["V", "2a", 0, 0, 0], ["V", "2b", 0.5, 0, 0], ["O", "4e", 0.0548, 0.1965, 0.6909], ["O", "4e", 0.2502, 0.6088, 0.5365], ["O", "4e", 0.4431, 0.1864, 0.7024]], "relaxed_in": "r²SCAN+U (U = 1 eV on V)", "starting_structure": "a calculated one from the Materials Project"}, "values": {"band_gap_eV": 2.79, "gap_type": "direct", "valence_top_at": "zone-boundary point k = (0, 0.5, 0.5)", "conduction_bottom_at": "zone-boundary point k = (0, 0.5, 0.5)", "least_direct_gap_eV": 2.79, "sizes_of_the_largest_moments_within_atomic_spheres_μB": {"V": 1.5}}, "measured": ["Measured on TbVO3 (distorted perovskite, Pnma): ordered moment 1.14 μB (for V, 4.2 K, neutron diffraction).", "Measured on TbVO3 (Pnma): ordered moment 1.3 μB (for V, 4.2 K)."], "ground_state": {"method": "r²SCAN+U", "program": "our DFT code", "energy_above_hull_meV_per_atom": 0, "band_gap_eV": 1.35, "magnetic_order_without_4f_moments": "antiferromagnetic"}, "notes_on_the_results": {"notes": ["The valence bands are as high at the zone-boundary point k = (0.5, 0.5, −0.5), to within 0.01 eV.", "The remaining notes are on the crystal's structure and ground state.", "The crystal's structure is within 0.1 Å of space group Pnma.", "The crystal's relaxation began in space group Pnma with 20 atoms in the primitive cell, and didn't keep that symmetry.", "Tb's filled 4f level can really lie above the anions' bands, and narrow the gap greatly. Tb₂O₃'s measured optical gap is 3.8 eV (quoted by Gillen et al., arXiv:1208.0503), while in our test HSE06 gave 5.1 with Tb's 4f shell frozen."]}, "run_times": {"this_property": ["Our DFT code, HSE06 single point with band energies, 2 runs (20 atoms, 36 k-points, bands at 7 k-points, spin-polarised): 14 to 21 min each on 16 vCPUs (Intel Xeon).", "Our DFT code, PBEsol+U single point, 2 runs (20 atoms, 12 k-points, spin-polarised): 6 to 9 s each on 16 vCPUs (Intel Xeon).", "Our DFT code, PBEsol+U search for the lowest filling of the orbitals (20 atoms, 12 k-points, spin-polarised, light settings): 53 s on 16 vCPUs (Intel Xeon).", "Together these used 9.5 vCPU-hours."]}}